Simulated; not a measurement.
{"formula": "NiPt9Cu2", "space_group": "P4/mmm", "property": "magnetocrystalline anisotropy and orbital moments", "method": {"name": "r²SCAN with spin–orbit coupling, in the projected form, by second variation, summed by tetrahedra", "program": "dft", "known_error": "On 20 ferromagnetic metals in our tests, given their measured structures and orders, it had the measured easy direction for 16 and the anisotropy constant within a factor of two for 10, but another order can reverse its sign. r²SCAN has no unique form for spins that can tilt. On 60 random magnets with small cells, in the DFT code but with smearing, older PAW data and coarser k-meshes, the spin–orbit part in its multicollinear form, which we trust less, differed from the projected form's by a median of 21%, and had the other sign for 6. In the projected form, second variation came within 10% of self-consistent runs for 56 of the 58 of those that had both."}, "notes": ["In the calculated order, spins are opposed in all of the Ni–Ni pairs at 3.86 Å and in none at 5.46 Å. The real crystal's pattern can be another.", "With so heavy an element, second variation can be a third off a self-consistent result.", "The anisotropy is for 0 K, and includes the dipolar energy. We haven't tested the orbital moments against measurements.", "The remaining notes are on the crystal's structure and ground state.", "r²SCAN can give a metal moments that are too large, or that the real one lacks, and can choose the wrong order."], "structure": {"cell": {"a": 3.861, "c": 11.576}, "sites": [["Ni", "1a", 0, 0, 0], ["Pt", "1c", 0.5, 0.5, 0], ["Pt", "2e", 0, 0.5, 0.5], ["Pt", "2h", 0.5, 0.5, 0.333], ["Pt", "4i", 0, 0.5, 0.1651], ["Cu", "2g", 0, 0, 0.3329]], "relaxed_in": "r²SCAN", "starting_structure": "a calculated one from the Alexandria database"}, "values": {"anisotropy_constant_MJ_per_m3": 0.37, "anisotropy_energy_meV_per_magnetic_atom": 0.4, "easy_axis": "c", "direction_is_clear_of_the_k_point_error": true, "orbital_moments_μB": {"spins along c": {"Ni": 0.034}, "spins along a": {"Ni": 0.026}}}, "ground_state": {"method": "r²SCAN", "program": "dft", "energy_above_hull_meV_per_atom": 8, "magnetic_order": "antiferromagnetic"}, "notes_on_the_results": {"notes": ["Spin–orbit coupling is added to the collinear state by second variation. In r²SCAN the spin moments within atomic spheres are Ni ±1.06 μB.", "The easy axis is c. Spins at right angles to it, along a, cost 0.397 meV per magnetic atom more, so K = 0.369 MJ/m³, to within about 0.057 from the k-points and how they are summed.", "In meV per magnetic atom, the energy along a less that along c is made of +0.328 from spin–orbit coupling in second variation with smearing, +0.068 from removing the smearing and +0.002 from the dipolar fields between the atoms (without a sample's shape). Half the change in each element's spin–orbit energy is Ni +0.346, Pt −0.340, Cu −0.005. That splits what two elements cause together equally between them, and would add up to the first part if second order were exact. Here the shares add up to +0.001, which is far from it, so they are at best a rough guide to which element causes the anisotropy.", "Orbital moments are means over a site's atoms, projected on orthogonalised (Löwdin) atomic orbitals, in second variation, and positive where parallel to the atom's spin.", "The dipolar part is summed over the spin density of the run without spin–orbit coupling. It leaves out each atom's field on itself, taking an atom to be all the points that lie nearest to it.", "In its projected form, r²SCAN sees the spin density only along the direction that is being tested, so a tilt of the spins away from that direction has no exchange field.", "By the DFT code's own check, second variation's spin–orbit part may be off even in sign, through terms of higher order in the coupling or too coarse a k-mesh.", "By the DFT code's own check, the state without spin–orbit coupling may be unstable. No lower one was sought, and it could have another anisotropy.", "The finest k-mesh has 3,969 points. The directions' energies are summed on it by tetrahedra, which have no smearing but converge more slowly with the k-mesh. The density, the spin and orbital moments and the elements' shares have a Gaussian smearing of 0.1 eV. The PAW data and the cutoff, of 627 eV, are the defaults of the DFT code."]}, "run_times": {"this_property": ["r²SCAN single point (24 atoms, 147 k-points, spin-polarised): 2.1 min on 8 vCPUs (Intel Xeon).", "NumPy and SciPy, dipolar sum over the spin density: 29 s on 8 vCPUs (Intel Xeon).", "r²SCAN single point with force-theorem magnetic anisotropy, continued from the converged state, 2 runs (24 atoms, 147 k-points, spin-polarised): 18 min (1,176-point k-mesh for the non-self-consistent bands) and 40 min (3,969-point k-mesh for the non-self-consistent bands) on 8 vCPUs (Intel Xeon).", "Together these used 8.1 vCPU-hours."]}}